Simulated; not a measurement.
{"formula": "SnTa3(PO4)6", "space_group": "R3", "property": "refractive index and optical absorption", "method": {"name": "r²SCAN by independent particles, moved to HSE06's gap, without excitons, local fields, phonons or spin–orbit coupling", "program": "dft", "known_error": "We have no test on magnets, and in our tests on 54 other crystals with direct gaps over 1.2 eV, it missed the refractive index measured below the gap by 3% on average."}, "notes": ["Spin–orbit coupling, which is left out, may change the gap and this spectrum.", "The onsets share the error of HSE06's gap. In our one test on a magnet of a 4d or 5d metal HSE06's gap was about 2 eV wider than the measured one, and in 44 magnetic insulators of 3d metals it missed by 0.7 eV on average.", "Coordinates of k are in the reciprocal axes of the conventional cell.", "The remaining notes are on the crystal's structure and ground state.", "The magnetic orders were compared without spin–orbit coupling, which is strong on Ta, and can change which is lowest.", "r²SCAN can choose the wrong magnetic order, or give one to a crystal that really has none."], "caution": "Some of these results are doubtful; see the notes after them.", "structure": {"cell": {"a": 8.702, "c": 22.167}, "sites": [["Sn", "3a", 0, 0, -0.0007], ["Ta", "3a", 0, 0, 0.2152], ["Ta", "3a", 0, 0, 0.4995], ["Ta", "3a", 0, 0, 0.7137], ["P", "9b", 0.0016, 0.2872, 0.6076], ["P", "9b", 0.005, 0.7203, 0.1052], ["O", "9b", 0.0098, 0.1889, 0.5512], ["O", "9b", 0.0098, 0.1899, 0.2649], ["O", "9b", 0.0474, 0.8342, 0.7628], ["O", "9b", 0.0597, 0.8439, 0.0511], ["O", "9b", 0.1547, 0.6788, 0.1163], ["O", "9b", 0.1586, 0.6807, 0.8287], ["O", "9b", 0.1629, 0.4559, 0.3299], ["O", "9b", 0.1767, 0.4593, 0.6121]], "relaxed_in": "r²SCAN", "starting_structure": "a guess, made by putting other elements into another crystal's structure, and relaxing or resizing it with learned potentials"}, "values": {"refractive_index_at_long_wavelengths": 2.13, "electronic_permittivity": 4.56, "refractive_index_at_589_nm": 1.57, "refractive_index_at_589_nm_by_polarisation": {"across c": 1.65, "along c": 1.4}, "birefringence_at_long_wavelengths": 0.311, "birefringence_at_589_nm": 0.251, "abbe_number": null, "onset_of_direct_absorption_at_1_per_μm_eV": 0.87, "onset_above_band_gap_eV": 0.02, "onset_of_direct_absorption_at_10_per_μm_eV": 0.89, "direct_absorption_at_589_nm_per_μm": 0.021, "efficiency_of_an_ideal_solar_cell_0.5_μm_thick_by_direct_absorption_percent": 15.8}, "ground_state": {"method": "r²SCAN", "program": "dft", "energy_above_hull_meV_per_atom": 3, "magnetic_order": "ferromagnetic", "kind_of_order_is_decided_in_this_method": false}, "notes_on_the_results": {"notes": ["Every transition is moved up by 0.68 eV, which makes the least direct gap 0.87 eV, as in HSE06. That is also its band gap, to within 0.02 eV.", "The transition across r²SCAN's least direct gap, at a point near k = (0.16, 0.26, 0.28), is weak: its Kane energy 2|p|²/m is 0.02 eV, as a mean over polarisations (0.02 across c and 0.01 along c). No transition at that point up to 3.0 eV higher has a mean Kane energy of 1 eV. But absorption is strong just above that gap, so the transition across the least direct gap doesn't describe the edge.", "Up to 8 eV, the mean ε₂, smoothed, has peaks of 6.2 at 1.0 eV and 3.3 at 6.4 eV.", "Light of 589 nm lies above the direct gap, so the index there is the real part of a complex one, which we haven't tested and which can change fast with the wavelength. The mean index rises by 0.1644 from 656 to 486 nm, for an Abbe number of 3.5, which doesn't count, since the crystal absorbs at or near those wavelengths.", "Sunlight (AM1.5G) offers 52.3 mA/cm² above the band gap of 0.85 eV, of which a film 500 nm thick on a mirror, with no reflection at its front, absorbs 31.1. With only the radiative loss of a perfect absorber with that gap, a film's efficiency would be 15.8%. That is as uncertain as the absorption near the edge.", "The shift exceeds the gap that it corrects, so the strength of the absorption near the edge is uncertain. Where that absorption is strong, the index is uncertain too, even at long wavelengths. In a magnet one shift for all transitions is crude, and those within an ion's own shell, which colour many such crystals, are missing.", "HSE06 can hold up moments and open a false gap in a compound of a 4d or 5d metal that is really a metal, as many ruthenates and molybdates are.", "The remaining notes are on the crystal's structure and ground state.", "The magnetic order is undecided, since the lowest states are too close to rank with confidence.", "Without a U, the gap in r²SCAN of a compound with moments on an open d shell can be several times too narrow."]}, "run_times": {"this_property": ["HSE06 single point with band energies, 2 runs (34 atoms, 16 k-points, spin-polarised): 2.2 min (bands at 4 k-points) and 5.8 min (bands at 18 k-points) on 16 vCPUs (AMD EPYC).", "PBEsol+U single point, 2 runs (34 atoms, 9 k-points, spin-polarised): 22 s each on 4 vCPUs (AMD EPYC).", "PBEsol+U search for the lowest filling of the orbitals (34 atoms, 9 k-points, spin-polarised, light settings): 75 s on 4 vCPUs (AMD EPYC).", "HSE06 single point with band energies (34 atoms, 16 k-points, bands at 4 k-points, spin-polarised): 6.0 min on 16 vCPUs (AMD EPYC).", "r²SCAN single point with independent-particle optics, 2 runs (34 atoms, 98 k-points, spin-polarised): 82 s (1 k-point for the optics, 55 empty bands) and 16 min (118 empty bands) on 16 vCPUs (AMD EPYC).", "Together these used 8.6 vCPU-hours."]}}